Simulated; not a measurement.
{"formula": "LaCoSn2Bi", "space_group": "P4/mmm", "property": "optical response and colour of a metal", "method": {"name": "r²SCAN+rVV10", "program": "dft", "known_error": "In our tests on 21 metals, its reflectance near 633 nm missed the measured one by 4 percentage points in the median, but by 19 to 28 in copper, TiN and AuAl₂, and in an earlier test by 38 in VN."}, "notes": ["The spectrum is that of independent particles, without local fields or spin–orbit coupling. The free electrons' damping isn't calculated, but taken as 0.1 eV. The transitions between bands are smeared by 0.1 eV, and their lifetimes, which would smooth peaks and dips, are left out.", "A reflectance is a flat surface's at normal incidence, and the colour is that of its mirror reflection in daylight. They and ε are means over polarisations. The film is free-standing and has that mean ε, and the sunlight is AM1.5G. The sphere is far smaller than the wavelength, and a value for a range is a mean over photon energy. The dip is the lowest clear local minimum from 390 to 750 nm, and its place is only rough.", "r²SCAN+rVV10 misplaces the f levels of La, so the transitions from or to them are unreliable.", "The lowest plasmon is taken as the first energy at which ε₁ rises through zero with an ε₂ under 2, or under 5 if that zero is sharp. The strongest peak of energy loss can lie far higher. Over 8 eV ε₁ often grazes zero, so the plasmon can be many eV wide, and another zero could have counted. Its energy hasn't been tested against measurement.", "The remaining notes are on the crystal's structure and ground state.", "r²SCAN puts the magnetic metals Cr, Fe and Co too low in energy beside many of their compounds, so one that has been made can seem unstable, most of all where that element is among its competing phases."], "values": {"unscreened_plasma_energy_of_free_electrons_eV": 3.92, "polarisation_of_plasmon_and_onset": "none, as they are those of the mean ε", "lowest_plasmon_eV": 13.73, "interband_onset_eV": null, "reflectance_percent": {"450 nm": 58, "550 nm": 61, "633 nm": 59, "650 nm": 58}, "permittivity_at_633_nm": {"ε1": -2.8, "ε2": 28}, "dip_in_reflectance": {"wavelength_nm": 410, "reflectance_percent": 54}, "interband_ε2": {"0.5 eV": 35, "0.75 eV": 24, "1 eV": 22, "1.25 eV": 44, "1.5 eV": 39, "2 eV": 27, "3 eV": 17, "5 eV": 7.1}, "plasmonic_quality_−ε1/ε2_at_633_nm": 0.1, "colour_CIELAB": {"L*": 82, "a*": -2, "b*": 2, "C*": 3}, "sunlight_absorbed_by_an_opaque_piece_percent": 41, "daylight_through_a_10_nm_film_percent": 19, "width_of_hyperbolic_range_eV": 0.0, "absorption_of_a_small_sphere_in_water_um2_per_um3": {"400 to 700 nm": 12, "700 to 1350 nm": 3.9}, "mean_interband_ε2_from_800_to_2500_nm": 32}, "structure": {"cell": {"a": 4.943, "c": 5.146}, "sites": [["La", "1a", 0, 0, 0], ["Co", "1b", 0, 0, 0.5], ["Sn", "2e", 0, 0.5, 0.5], ["Bi", "1c", 0.5, 0.5, 0]], "relaxed_in": "r²SCAN+rVV10", "starting_structure": "a calculated one from the Alexandria database"}, "ground_state": {"method": "r²SCAN+rVV10", "program": "dft", "energy_above_hull_meV_per_atom": 113, "magnetic_order": "none"}, "notes_on_the_results": {"notes": ["The mean ε₁ first rises through zero at 0.77 eV, but with an ε₂ of 26 that is too damped to count as a plasmon. The lowest zero that is sharp, or has little loss, is the plasmon at 13.73 eV.", "Up to 8 eV, the mean ε₂ of the transitions between bands has a local peak of 45 at 1.3 eV. It is already over 1 at 0.3 eV, the lowest energy that is looked at, so no onset is given. A clear window, in which it stays under 1 just above the plasmon, is looked for only where the plasmon lies under 5 eV.", "At 633 nm, by axis, ε is 7.7 + 21i across c and −24 + 41i along c. Depending on the polarisation, it reflects 51% across c and 75% along c, a contrast of 25 points by the unrounded values.", "The absorption of a small sphere of it in water has no strong, clear peak between 0.5 and 5 eV, but rises to 66 μm² per μm³ by 5 eV. The sphere's plasmon needs ε₁ near −3.5 and a small ε₂.", "From 1.43 eV to 2.65 eV, ε₁ is negative for one polarisation and positive for another, and that is the widest of several such stretches. But to count as hyperbolic it has to be larger in size than ε₂ in both, and no such range is 0.05 eV wide. Within that stretch it comes nearest at 1.88 eV, where ε is 7.6 + 21i across c and −21 + 43i along c."]}, "run_times": {"this_property": ["r²SCAN+rVV10 single point with independent-particle optics (5 atoms, 490 k-points, 245-point k-mesh for the optics, 91 bands, k·p interpolation between the k-points): 32 s on 4 vCPUs (AMD EPYC)."]}}